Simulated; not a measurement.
{"material": "amorphous SiO₂/largely crystalline HfO₂ with an oxide layer of 75% Dy and 25% Cs", "family": "dipole layers between amorphous silica and largely crystalline hafnia", "design": {"dopant": "Dy", "codopant": "Cs", "share": 25}, "added_cations_1e14_per_cm2": {"Cs": 1.81, "Dy": 5.44}, "method": "Learned potentials made this structure. NEP89 quenched the two films, and PET-MAD relaxed them, and then, with every mass set to 25 u, melted the middle of the stack at 5000 K, held it at 3200 K for 4.5 ps, cooled it to 1400 K in 9 ps and then to 100 K, and relaxed it. r²SCAN in our DFT code at 500 eV (PAW, Γ point, dipole correction) then relaxed it for up to 12 steps, towards 0.12 eV/Å. Atoms tagged 0 stayed where the potentials put them, and those tagged 2 moved as one body. The undoped stacks' and crystalline oxides' values were calculated beforehand in our DFT code, with the same PAW files. A threshold shift is the vacuum step of a blank, which is the same stack with a layer of HfO₂, less this stack's. The learned potential is poor for open 4f shells, so it melted Y in place of Dy, and only the DFT relaxation tells the two apart. There Dy is trivalent, with its 4f electrons held in the core, so their levels are left out of the gap.", "check_against_measurements": "This method missed its check: for six elements, differences between mean shifts were 0.32 V off, where 0.25 was allowed and predicting no change gives 0.44. That supports a large change's direction, and not its size. The other quantities are unchecked. No measured shift was compared for Cs. Measured with Dy alone, in other stacks: about −0.25 V from a 1 nm cap, of which an unknown share reached the interface (Van Elshocht et al., Journal of Vacuum Science and Technology B 27, 209, 2009).", "limits": "There is no silicon channel, gate metal or fixed charge, and the layer was put at the interface by hand. The potentials have no explicit long-range electrostatics. PET-MAD's energies favour large dipoles more than r²SCAN's do, so it probably exaggerates differences between layers. The slab's free faces can set its gap. The melt's height is fixed by an assumed volume for each oxide, which the added thickness mostly repeats.", "note": "This is one small glass. Its step scatters from glass to glass by 0.6 to 1.2 V, depending on the layer, so only the mean of many is a prediction. A state's shares are as our DFT code divides it among the atoms, and another division would give other shares.", "caution": "Some of these results are doubtful; see the notes after them.", "zero_of_the_shifts": "The blank only adds HfO₂ to HfO₂, which should shift nothing, yet its vacuum step lies 0.26 ± 0.05 V from that of the stack with no layer, for an unknown cause. So the zero of these shifts is unsure by about that much, and those from the blank were mostly more negative than the measured ones.", "threshold_shift_of_all_cells_V": {"mean": -0.76, "standard_error": 0.079, "cells": 125, "mean_from_the_stack_with_no_layer": -0.489}, "r2SCAN": {"vacuum_step_hafnia_less_silica_eV": -0.054, "slab_gap_eV": 3.639, "highest_filled_state_shares": {"O": 0.95, "Si": 0.0, "Hf": 0.03, "Cs": 0.0, "Dy": 0.01}, "lowest_empty_state_shares": {"O": 0.67, "Si": 0.27, "Hf": 0.02, "Cs": 0.02, "Dy": 0.02}, "threshold_shift_V": -0.944, "largest_force_left_eV_per_angstrom": 0.104, "dopants": {"Cs": {"effective_coordination_number": 6.07, "oxygen_bond_angstrom": 3.031, "share_of_its_oxygens_on_Si": 0.67, "share_of_its_oxygens_on_Hf": 0.5}, "Dy": {"effective_coordination_number": 5.74, "oxygen_bond_angstrom": 2.285, "share_of_its_oxygens_on_Si": 0.11, "share_of_its_oxygens_on_Hf": 0.89}}, "Si_O_Si_bridges": 44, "oxygens_on_one_Si": 8, "O_O_bonds": 0}, "structure_from_the_learned_potentials": {"cell_angstrom": [10.5, 10.5, 30.0], "elements": "O O Si Si Si Si O Si O O O Si O O O O O O O O Si Si Si Si O O O O O O O Si O O O O O O Si O Si O O O Si Si Si Si O O Si Si Si O O O Si O O O O O O Si Si Si O O O O O O Hf O O O Hf O Hf O O Hf Hf O Hf O O O O Hf O Hf Hf O O O O O O O O O O O O O O O O Hf O O Hf Hf O Hf O O O O Hf Hf Hf O Hf Hf Hf Hf O O O O O O Hf O O O O Hf Hf O O Hf Cs O O O O Dy O O O Cs Dy Dy Dy O O Dy O Dy", "tags": "010000111110011101010010010000100010011011011011111011111011000100110000112111222221222122211122112221212111111212222112121212211211222112112121111111111111111111", "positions_angstrom": [[1.488, 1.186, 7.234], [4.321, 1.107, 10.695], [5.208, 3.607, 6.578], [2.001, 6.512, 8.799], [0.108, 1.765, 7.929], [2.524, 10.424, 7.008], [10.486, 6.201, 11.167], [7.214, 0.176, 16.603], [4.466, 5.354, 10.19], [5.303, 4.854, 12.561], [5.416, 1.748, 12.964], [10.142, 4.735, 8.228], [2.964, 9.984, 8.527], [9.153, 9.163, 11.111], [4.543, 9.147, 10.021], [9.301, 1.675, 11.699], [0.076, 7.246, 5.435], [9.777, 9.47, 13.747], [6.92, 10.474, 6.447], [5.251, 9.714, 12.427], [5.449, 0.636, 6.781], [6.545, 5.991, 6.72], [4.194, 5.767, 11.722], [3.738, 6.014, 6.443], [5.057, 3.62, 8.195], [6.461, 3.805, 10.362], [7.717, 6.801, 5.964], [5.443, 2.107, 6.101], [2.614, 6.814, 5.61], [1.752, 9.341, 6.076], [2.194, 7.217, 10.216], [5.653, 4.68, 9.258], [9.348, 0.839, 7.419], [1.266, 7.563, 7.803], [6.832, 8.243, 10.782], [9.539, 5.99, 7.408], [3.376, 6.123, 8.028], [4.691, 7.281, 12.01], [9.337, 5.088, 11.116], [9.103, 8.836, 6.549], [5.327, 8.559, 11.268], [0.352, 1.692, 9.565], [10.342, 3.314, 7.448], [1.315, 2.301, 12.233], [8.988, 2.777, 12.857], [9.23, 7.217, 6.364], [6.725, 4.354, 11.863], [5.543, 0.708, 11.769], [7.418, 3.292, 12.848], [9.24, 4.512, 9.594], [0.386, 1.492, 11.217], [4.172, 0.146, 9.406], [1.43, 6.778, 11.575], [9.389, 2.297, 14.317], [7.82, 5.564, 11.598], [0.988, 8.06, 12.443], [10.337, 9.28, 12.253], [7.96, 9.428, 8.644], [0.776, 10.442, 11.629], [6.925, 0.342, 10.876], [6.523, 4.466, 6.152], [3.907, 4.44, 6.015], [3.986, 0.092, 6.261], [7.768, 9.504, 10.304], [1.427, 7.761, 6.186], [8.323, 10.082, 7.217], [9.77, 4.112, 12.318], [2.621, 5.803, 12.232], [5.176, 6.732, 6.253], [1.083, 5.178, 8.839], [6.45, 5.825, 8.37], [5.37, 0.556, 8.4], [7.808, 3.167, 20.602], [2.288, 2.956, 20.49], [7.52, 4.283, 22.743], [7.709, 1.202, 19.896], [5.672, 1.258, 19.352], [7.237, 3.306, 18.654], [7.521, 8.064, 24.122], [0.525, 6.817, 22.541], [4.02, 4.289, 22.753], [5.771, 5.4, 23.026], [4.018, 8.067, 24.128], [9.581, 7.432, 16.217], [5.771, 0.155, 23.035], [0.52, 4.288, 22.752], [9.27, 1.518, 24.515], [0.438, 6.725, 19.201], [2.269, 1.523, 24.522], [4.02, 2.819, 24.146], [5.77, 1.52, 24.512], [2.708, 6.464, 18.655], [6.988, 6.8, 20.301], [4.05, 10.43, 18.824], [2.27, 9.215, 24.559], [2.27, 3.967, 24.566], [4.612, 3.886, 16.119], [8.565, 8.125, 19.7], [9.267, 3.963, 24.564], [0.523, 9.542, 22.742], [4.013, 1.57, 22.559], [4.508, 2.84, 18.607], [2.269, 6.773, 24.506], [3.3, 1.686, 15.191], [7.519, 1.565, 22.557], [1.445, 1.29, 18.414], [2.738, 7.701, 17.147], [5.852, 5.273, 20.96], [10.26, 9.338, 18.017], [5.056, 2.394, 14.877], [9.839, 2.706, 20.259], [4.008, 6.818, 22.542], [8.66, 10.126, 19.077], [0.522, 8.065, 24.127], [5.772, 9.211, 24.554], [2.27, 0.161, 23.04], [7.52, 9.538, 22.736], [2.425, 8.257, 19.731], [9.672, 4.756, 17.917], [4.019, 9.542, 22.743], [9.284, 6.641, 18.019], [0.52, 2.818, 24.147], [4.046, 9.302, 20.465], [9.271, 6.768, 24.494], [0.99, 1.479, 20.335], [9.27, 5.399, 23.026], [2.27, 5.405, 23.031], [4.1, 4.042, 20.338], [5.533, 0.095, 20.963], [5.773, 3.965, 24.565], [5.739, 2.774, 20.791], [2.184, 10.422, 20.991], [5.768, 6.771, 24.493], [0.522, 1.57, 22.56], [7.52, 2.816, 24.143], [2.502, 5.482, 20.802], [9.885, 10.379, 20.662], [9.269, 9.208, 24.552], [6.187, 1.241, 15.979], [6.034, 4.464, 17.586], [9.272, 0.155, 23.035], [5.469, 7.965, 20.169], [7.518, 6.812, 22.539], [9.734, 9.376, 15.838], [7.297, 6.812, 14.397], [1.918, 4.699, 18.192], [8.886, 5.187, 20.836], [0.809, 2.938, 15.999], [8.738, 0.778, 16.984], [0.446, 8.359, 20.668], [7.632, 9.431, 15.694], [6.714, 10.248, 18.094], [7.233, 6.168, 18.36], [3.32, 8.559, 14.469], [2.03, 9.722, 17.75], [9.14, 3.114, 16.578], [2.601, 2.934, 17.229], [4.474, 5.437, 18.747], [1.077, 10.209, 15.714], [1.152, 1.625, 14.397], [7.305, 4.246, 16.078], [0.493, 4.589, 19.95]]}, "structure_after_r2SCAN": {"cell_angstrom": [10.5, 10.5, 30.0], "elements": "O O Si Si Si Si O Si O O O Si O O O O O O O O Si Si Si Si O O O O O O O Si O O O O O O Si O Si O O O Si Si Si Si O O Si Si Si O O O Si O O O O O O Si Si Si O O O O O O Hf O O O Hf O Hf O O Hf Hf O Hf O O O O Hf O Hf Hf O O O O O O O O O O O O O O O O Hf O O Hf Hf O Hf O O O O Hf Hf Hf O Hf Hf Hf Hf O O O O O O Hf O O O O Hf Hf O O Hf Cs O O O O Dy O O O Cs Dy Dy Dy O O Dy O Dy", "tags": "010000111110011101010010010000100010011011011011111011111011000100110000112111222221222122211122112221212111111212222112121212211211222112112121111111111111111111", "positions_angstrom": [[1.488, 1.186, 7.234], [4.341, 1.115, 10.678], [5.208, 3.607, 6.578], [2.001, 6.512, 8.799], [0.108, 1.765, 7.929], [2.524, 10.424, 7.008], [10.538, 6.265, 11.128], [7.604, 1.035, 16.278], [4.49, 5.343, 10.216], [5.372, 4.82, 12.574], [5.559, 1.878, 12.831], [10.142, 4.735, 8.228], [2.964, 9.984, 8.527], [9.248, 9.27, 11.044], [4.577, 9.146, 10.012], [9.45, 1.724, 11.709], [0.076, 7.246, 5.435], [10.076, 9.871, 13.545], [6.92, 10.474, 6.447], [5.362, 9.78, 12.38], [5.449, 0.636, 6.781], [6.545, 5.991, 6.72], [4.258, 5.795, 11.745], [3.738, 6.014, 6.443], [5.057, 3.62, 8.195], [6.519, 3.839, 10.352], [7.717, 6.801, 5.964], [5.443, 2.107, 6.101], [2.614, 6.814, 5.61], [1.752, 9.341, 6.076], [2.261, 7.22, 10.194], [5.653, 4.68, 9.258], [9.348, 0.839, 7.419], [1.266, 7.563, 7.803], [6.921, 8.3, 10.788], [9.539, 5.99, 7.408], [3.376, 6.123, 8.028], [4.824, 7.285, 11.984], [9.39, 5.154, 11.09], [9.103, 8.836, 6.549], [5.406, 8.599, 11.25], [0.34, 1.799, 9.512], [10.342, 3.314, 7.448], [1.497, 2.493, 11.957], [9.138, 2.841, 12.85], [9.23, 7.217, 6.364], [6.827, 4.395, 11.842], [5.624, 0.78, 11.712], [7.544, 3.367, 12.869], [9.241, 4.554, 9.587], [0.506, 1.59, 11.122], [4.172, 0.146, 9.406], [1.483, 6.828, 11.552], [9.695, 2.472, 14.281], [7.878, 5.625, 11.58], [1.029, 8.16, 12.319], [10.516, 9.47, 12.081], [7.96, 9.428, 8.644], [0.971, 10.532, 11.327], [7.0, 0.413, 10.807], [6.523, 4.466, 6.152], [3.907, 4.44, 6.015], [3.986, 0.092, 6.261], [7.834, 9.567, 10.289], [1.427, 7.761, 6.186], [8.323, 10.082, 7.217], [9.866, 4.176, 12.261], [2.679, 5.87, 12.246], [5.176, 6.732, 6.253], [1.083, 5.178, 8.839], [6.45, 5.825, 8.37], [5.37, 0.556, 8.4], [8.276, 4.114, 20.156], [2.746, 3.912, 19.961], [8.012, 5.263, 22.24], [8.158, 2.156, 19.418], [6.143, 2.205, 18.848], [7.738, 4.218, 18.166], [8.013, 9.044, 23.619], [1.017, 7.797, 22.037], [4.512, 5.268, 22.249], [6.263, 6.379, 22.523], [4.511, 9.047, 23.624], [9.965, 8.381, 15.964], [6.263, 1.135, 22.531], [1.013, 5.268, 22.249], [9.762, 2.498, 24.011], [0.932, 7.666, 18.802], [2.762, 2.503, 24.019], [4.512, 3.799, 23.643], [6.263, 2.5, 24.009], [3.206, 7.413, 18.254], [7.412, 7.757, 19.819], [4.499, 11.418, 18.358], [2.763, 10.195, 24.056], [2.762, 4.947, 24.062], [5.099, 4.766, 15.616], [9.023, 9.022, 19.29], [9.759, 4.943, 24.061], [1.015, 10.522, 22.239], [4.505, 2.55, 22.056], [4.992, 3.804, 18.116], [2.761, 7.752, 24.002], [3.682, 2.539, 14.97], [8.011, 2.545, 22.054], [1.878, 2.267, 17.915], [3.234, 8.655, 16.756], [6.337, 6.207, 20.47], [10.809, 10.304, 17.77], [5.441, 3.156, 14.516], [10.294, 3.652, 19.766], [4.5, 7.798, 22.038], [9.091, 11.039, 18.71], [1.014, 9.045, 23.624], [6.265, 10.191, 24.051], [2.763, 1.141, 22.536], [8.013, 10.518, 22.232], [2.92, 9.228, 19.274], [10.176, 5.642, 17.562], [4.511, 10.522, 22.239], [9.736, 7.505, 17.705], [1.012, 3.798, 23.643], [4.522, 10.283, 20.007], [9.764, 7.748, 23.991], [1.435, 2.44, 19.839], [9.762, 6.379, 22.523], [2.762, 6.385, 22.528], [4.587, 4.978, 19.866], [6.027, 1.049, 20.466], [6.266, 4.945, 24.062], [6.213, 3.714, 20.295], [2.63, 11.386, 20.477], [6.261, 7.751, 23.989], [1.014, 2.55, 22.056], [8.012, 3.796, 23.639], [3.019, 6.435, 20.324], [10.301, 11.373, 20.275], [9.761, 10.188, 24.049], [6.618, 2.221, 15.806], [6.502, 5.352, 17.118], [9.764, 1.135, 22.532], [5.885, 8.903, 19.66], [8.011, 7.791, 22.035], [10.097, 10.299, 15.547], [7.718, 7.684, 14.079], [2.377, 5.696, 17.727], [9.358, 6.137, 20.328], [1.167, 3.903, 15.575], [9.148, 1.556, 16.736], [0.935, 9.38, 20.167], [7.995, 10.392, 15.246], [7.127, 11.02, 17.743], [7.673, 7.061, 17.916], [3.206, 8.815, 14.136], [2.542, 10.677, 17.333], [9.552, 3.966, 16.357], [3.018, 3.901, 16.83], [4.962, 6.365, 18.267], [1.468, 11.018, 15.326], [1.585, 2.397, 14.18], [7.85, 5.148, 15.656], [0.99, 5.545, 19.539]]}, "notes_on_the_results": {"known_limit": "Where our DFT code holds a lanthanide's 4f shell in the core, it uses pslibrary's PAW files with an added f projector. That projector was set by agreement with VASP, so a repeat in VASP isn't wholly independent. "}, "run_times": ["melt and quench of 2 cells with the learned potential PET-MAD, 64 runs (162 atoms): 1,912 to 5,877 s each on 4 vCPUs (AMD EPYC, Intel Xeon).", "r²SCAN relaxation in our DFT code, 126 runs (162 atoms): 134 to 1,678 s each on 16 vCPUs (AMD EPYC, Intel Xeon).", "HSE06 single point in our DFT code, 4 runs (162 atoms): 499 to 772 s each on 16 vCPUs (AMD EPYC)."]}